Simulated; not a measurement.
{"formula": "CsBaMg2F7", "space_group": "P4/mmm", "property": "spin–orbit splittings at the band edges", "method": {"name": "r²SCAN with spin–orbit coupling", "program": "dft", "known_error": "In our tests on 11 semiconductors with no atom heavier than tellurium, r²SCAN's split-off energies were typically 5% under the measured ones (in Carrier and Wei, arXiv:cond-mat/0403409), while its gaps are usually too narrow, and its spin splittings have had only one test against measurement (Sakano et al., arXiv:1205.3005)."}, "notes": ["The bands, and so the gap, were made self-consistent with spin–orbit coupling, with no atom moved.", "The crystal has an inversion, which with time reversal keeps every level twofold, so no band's spins are split.", "The remaining notes are on the crystal's structure and ground state.", "The gap of a halide in r²SCAN is typically 25 to 35% too narrow, by our tests."], "values": {"r²SCAN_gap_without_the_coupling_eV": 7.14, "r²SCAN_gap_with_the_coupling_eV": 7.11, "valence_top_at": "M", "conduction_bottom_at": "Γ", "valence_spin_splitting_meV": 0, "valence_spin_splitting_coefficient_α_eV_Å": 0, "conduction_spin_splitting_meV": 0, "conduction_spin_splitting_coefficient_α_eV_Å": 0}, "structure": {"cell": {"a": 3.936, "c": 11.327}, "sites": [["Cs", "1a", 0, 0, 0], ["Ba", "1b", 0, 0, 0.5], ["Mg", "2h", 0.5, 0.5, 0.2944], ["F", "1d", 0.5, 0.5, 0.5], ["F", "2h", 0.5, 0.5, 0.1313], ["F", "4i", 0, 0.5, 0.3314]], "relaxed_in": "r²SCAN", "starting_structure": "a calculated one from the Alexandria database"}, "ground_state": {"method": "r²SCAN", "program": "dft", "energy_above_hull_meV_per_atom": 29, "magnetic_order": "none"}, "notes_on_the_results": {"notes": ["Without the coupling, neither edge is a threefold level that lies clear of the other bands, so no split-off energy is given."]}, "run_times": {"this_property": ["r²SCAN+SOC single point with band energies (11 atoms, 50 k-points, with a search for the band edges over many further k-points): 15 s on 16 vCPUs (Intel Xeon)."]}}